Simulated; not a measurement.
{"subject": "Diffusion of B as an interstitial along the coincidence interface of tetragonal MoSi2(110) with O-terminated α-quartz SiO2(0001)", "series": ["Interstitials diffusing along the coincidence interface of tetragonal MoSi2(110) with O-terminated α-quartz SiO2(0001), in which the moving element changes", "Diffusion of B as an interstitial along interfaces of MoSi2 (C11b), in which the liner or cap changes"], "method": "Plane-wave PAW r²SCAN, at a cutoff of 540 eV, with no spin–orbit coupling, zero-point energy, tunnelling or entropy. The periodic cell has 260 sites and one defect, 13.6 Å from its images. Its size is fixed, as are the atoms at its second interface, 11.6 Å away. The perfect crystal's cell has 81 sites, and meshes that are about as dense. A learned potential proposed the defect's forms and the hops between them, some of several atoms at once, from 4.5 Å into the MoSi2, where heights are negative, to 1.0 Å beyond the interface. The guest wasn't tried on the sites of the SiO2 or inside that, where it may lie lower. An optimiser of ours then relaxed on r²SCAN's forces the forms that might be lowest, and the forms and saddles of the lowest routes, aiming at 0.03 eV/Å, on 2 k-points and with a Gaussian smearing of 0.25 eV. Those runs had no spin. For some lesser hop it found only a path that stays under the route's top, and no saddle. Hops in which atoms pass from site to site in a ring round the cell, or that take an antisite about half its width from the rest of the defect, were left out. Each relaxed hop was traced from end to end, in steps that move no atom by more than about 1 Å, so a short one may have no points but its ends and its top. No frequencies were calculated. Each energy is a single point on 16 k-points, with a search for lower electronic states, extrapolated from a smearing of 0.15 eV. There the program solves a few k-points and interpolates to the rest, and the search's trials take a coarser mesh. The other methods are such single points on r²SCAN's deciding structures, on 16 k-points, scaled to their own volume of MoSi2: PBEsol (510 eV, lengths × 0.9978) and RPBE (510 eV, lengths × 1.0101). Lengths, charges and moments are r²SCAN's. A route is a chain of hops that carries B on without end, at least partly along the named direction, and its migration barrier is its highest point over that defect's lowest form. Each migration barrier counts from the lowest state in its own cell, so where the interface binds the mover it can have a higher one than the crystal and still carry more.", "known_errors": "In random cases without a gap, a second search, twice as hard and on another potential, changed the easiest direction's value by 0.03 eV on average (2% of the mean value), and by over 0.1 eV in 4 of 32, and the other direction's by 0.02 eV on average (1% of the mean value), and by over 0.1 eV in 3 of 32. In tests, mostly of metals' grain boundaries, a new search in a cell of about twice the area changed the easiest direction's value by 0.15 eV on average (8% of the mean value), and by over 0.1 eV in 7 of 12, and the other direction's by 0.13 eV on average (6% of the mean value), and by over 0.1 eV in 3 of 11. One ordered boundary or interface at 0 K isn't a real one, which is more disordered and has many routes.", "lab_check": "This sort missed its lab check, of activation energies along wires' interfaces. Differences between liners or caps were off by 0.39 eV, or 128% of their measured size. Real liners and caps are often amorphous, and ours are crystals.", "clean_interface": {"method": "r²SCAN", "surface_cells_of_wire_and_partner": [9, 7], "angle_between_their_shortest_lattice_vectors_deg": 19.0, "wire_strain_percent": 0, "partner_principal_strains_percent": [4.4, 4.0], "wire_thickness_A": 11.6, "partner_thickness_A": 11.3, "wire_atoms_in_a_full_layer": 27, "wire_atoms_added_at_the_interface": 6, "wires_outer_layers": [{"atoms": 6, "spacing_from_the_partners_first_layer_A": 0.84}, {"atoms": 27, "spacing_from_the_partners_first_layer_A": 2.99}], "pairs_across_the_interface": {"Mo-O": {"shortest_A": 1.95, "within_2.64_A": {"pairs_per_nm2": 2.5, "mean_A": 2.26}}, "Mo-Si": {"shortest_A": 3.43}, "Si-O": {"shortest_A": 1.62, "within_2.12_A": {"pairs_per_nm2": 7.5, "mean_A": 1.64}}, "Si-Si": {"shortest_A": 2.95}}, "work_of_parting_one_layer_within_the_wire_J_m2": 3.98, "partner": "Every layer of it has distorted, by 0.36 to 0.96 Å.", "found_by": "learned potentials' searches over translations and the number of the wire's formula units, with the lowest forms relaxed in r²SCAN. The orientation and termination were chosen, and the interface was kept sharp.", "antisites": "The clean interface already has Mo on a site of the crystal's Si (1.3 Å from the plane). Sites here are named by their atoms in the clean cell. So a guest or vacancy in such an atom's place is really on the other sublattice, and its binding includes that antisite's removal, while the other element in its place restores the crystal's order."}, "doubts": ["Some of these results are doubtful; see the notes after them."], "in_the_perfect_crystal": [{"defect": "B as an interstitial", "searched": {"PET-MAD": {"starts": 30, "forms": 3, "paths": 15}, "r²SCAN": {"forms": 2, "paths": 1, "further_tops_looked_at": 1}}, "forms": [{"form": "A", "B": {"neighbours_A": {"Si": [1.99, 1.99, 1.99, 1.99], "Mo": [2.48, 2.49, 2.49, 2.49]}, "next_atom_beyond_those_A": 3.63, "Voronoi_volume_A3": 8.9, "Bader_charge_e": -2.36}, "over_the_lowest_form_eV": {"r²SCAN": 0.0}}, {"form": "B", "B": {"neighbours_A": {"Mo": [1.91, 1.91], "Si": [2.11, 2.11, 2.11, 2.11]}, "next_atom_beyond_those_A": 3.11, "Voronoi_volume_A3": 8.6, "Bader_charge_e": -1.7}, "over_the_lowest_form_eV": {"r²SCAN": 1.64}}], "main_hops": [{"hop": 1, "between_forms": ["A", "B"], "atoms_that_move_A": [["B"]], "B_at_the_top": {"neighbours_A": {"Si": [1.96, 1.96, 2.49, 2.5, 2.53, 2.54], "Mo": [2.02, 2.02]}, "next_atom_beyond_those_A": 3.51, "Voronoi_volume_A3": 9.0, "Bader_charge_e": -1.57}, "top_over_its_two_ends_eV": {"r²SCAN": [0.51]}}], "lowest_route_in_any_direction": {"hops_in_a_repeat": 4, "repeat_A": 7.82, "highest_hop": 1}}], "no_result": "These searches give only an upper bound on the migration barrier along the interface.", "notes_on_the_results": {"doubts": ["The migration barrier along [-111] may be too high, as a route that might be lower wasn't finished."]}, "run_times": ["search for forms and paths on the learned potential PET-OMAT (261 atoms): 12,144 s on 16 vCPUs (AMD EPYC).", "r²SCAN relaxations of forms, paths and saddles in the DFT code, 16 runs (261 atoms): 27 to 891 s each on one H100.", "force constants on the learned potential PET-OMAT, from which DFT's optimiser starts, 14 runs (261 atoms): 61 to 653 s each on 8 vCPUs (AMD EPYC, AMD EPYC 9755, Intel Xeon).", "search for forms and paths on the learned potential PET-OMAT, 12 runs (261 atoms): 733 to 7,084 s each on 8 vCPUs (AMD EPYC, AMD EPYC 9755, Intel Xeon).", "r²SCAN single point, with a search for lower electronic states, in the DFT code, 14 runs (260 to 261 atoms): 75 to 106 s each on one H100.", "PBEsol stresses of the perfect crystal, for its lattice, in the DFT code (3 atoms): 20 s on 16 vCPUs (AMD EPYC).", "PBEsol single point, with a search for lower electronic states, in the DFT code, 4 runs (261 atoms): 34 to 47 s each on one H100.", "RPBE stresses of the perfect crystal, for its lattice, in the DFT code (3 atoms): 19 s on 16 vCPUs (AMD EPYC).", "RPBE single point, with a search for lower electronic states, in the DFT code, 4 runs (261 atoms): 41 to 49 s each on one H100.", "PBEsol single point, with a search for lower electronic states, in the DFT code (260 atoms): 483 s on 32 vCPUs (Intel Xeon).", "RPBE single point, with a search for lower electronic states, in the DFT code (260 atoms): 374 s on 32 vCPUs (AMD EPYC).", "search for forms and paths on the learned potential PET-MAD, 4 runs (82 atoms): 2 to 380 s each on 8 vCPUs (AMD EPYC, Intel Xeon).", "r²SCAN relaxations of forms, paths and saddles in the DFT code, 3 runs (82 atoms): 151 to 488 s each on 8 vCPUs (AMD EPYC 9755).", "r²SCAN single point, with a search for lower electronic states, in the DFT code, 4 runs (81 to 82 atoms): 374 to 454 s each on 8 vCPUs (AMD EPYC, AMD EPYC 9755).", "PBEsol single point, with a search for lower electronic states, in the DFT code, 3 runs (81 to 82 atoms): 178 to 253 s each on 8 vCPUs (AMD EPYC, AMD EPYC 9755).", "RPBE single point, with a search for lower electronic states, in the DFT code, 3 runs (81 to 82 atoms): 178 to 268 s each on 8 vCPUs (AMD EPYC, AMD EPYC 9755)."]}